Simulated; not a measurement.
{"formula": "SrNb2O6", "space_group": "P-31m", "property": "refractive index and optical absorption", "method": {"name": "r²SCAN by independent particles, moved to HSE06's gap, without excitons, local fields, phonons or spin–orbit coupling", "program": "dft", "known_error": "In our tests on 54 crystals with direct gaps over 1.2 eV, it missed the refractive index measured below the gap by 3% on average, while Abbe numbers were about a quarter too high, and absorption near the edge was often only half the measured."}, "notes": ["The onsets share the error of HSE06's gap. In our tests on 35 oxides of early transition metals to which it gave over 4 eV, HSE06's gap was always wider than the measured one, mostly an edge of absorption, by 1.0 eV on average.", "The remaining notes are on the crystal's structure and ground state.", "In a wide-gap oxide of Ti, V, Nb, Ta, Mo or W, the gap in r²SCAN is typically 0 to 15% below the measured edge of absorption, by our tests."], "values": {"refractive_index_at_long_wavelengths": 2.03, "electronic_permittivity": 4.11, "refractive_index_at_589_nm": 2.08, "refractive_index_at_589_nm_by_polarisation": {"across c": 2.13, "along c": 1.98}, "birefringence_at_long_wavelengths": 0.136, "birefringence_at_589_nm": 0.151, "abbe_number": 29, "onset_of_direct_absorption_at_1_per_μm_eV": 5.32, "onset_above_band_gap_eV": 0.03, "onset_of_direct_absorption_at_10_per_μm_eV": 5.43, "direct_absorption_at_589_nm_per_μm": 0, "efficiency_of_an_ideal_solar_cell_0.5_μm_thick_by_direct_absorption_percent": 0.0}, "structure": {"cell": {"a": 5.314, "c": 5.299}, "sites": [["Sr", "1a", 0, 0, 0], ["Nb", "2d", "1/3", "2/3", 0.5], ["O", "6k", 0.3817, 0, 0.293]], "relaxed_in": "r²SCAN", "starting_structure": "a calculated one from the Alexandria database"}, "ground_state": {"method": "r²SCAN", "program": "dft", "energy_above_hull_meV_per_atom": 34, "magnetic_order": "none"}, "notes_on_the_results": {"notes": ["Every transition is moved up by 1.08 eV, which makes the least direct gap 5.31 eV, as in HSE06. That is also its band gap, to within 0.02 eV.", "The transition across r²SCAN's least direct gap, at M, is weak: its Kane energy 2|p|²/m is 0.22 eV, as a mean over polarisations (0.13 across c and 0.41 along c). The first transition at that point whose mean Kane energy is 1 eV or more lies 0.83 eV higher.", "The polarisations' onsets lie close together: their spread, from where one reaches 1 per μm to where all do, is 0.01 eV.", "Up to 12 eV, the mean ε₂, smoothed, has peaks of 8.2 at 6.3 eV, 6.5 at 9.7 eV and 5.4 at 11.6 eV.", "The remaining notes are on the crystal's structure and ground state.", "The crystal lies 34 meV per atom above another structure of this formula, a measured one (COD 1530911) in space group P2_1/c."]}, "run_times": {"this_property": ["HSE06 single point with band energies (9 atoms, 4×4×4 k-mesh, bands at 2 k-points): 10 s on 16 vCPUs (AMD EPYC).", "r²SCAN single point with independent-particle optics, 2 runs (9 atoms, 150 k-points): 8 s (1 k-point for the optics, 32 empty bands) and 1.9 min (44 empty bands) on 4 vCPUs (AMD EPYC).", "Together these used 11 vCPU-minutes."]}}